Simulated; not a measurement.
{"formula": "Ti4MoMn5", "space_group": "P4/mmm", "property": "magnetic moments under pressure", "method": {"name": "r²SCAN, from cells of slightly less and more volume with the shape and atoms relaxed, at 0 K", "program": "dft", "known_error": "In our tests of r²SCAN on three strongly magnetic metals, the net moment's fall with pressure was within 12% of the measured one in two of them, but three times too small in YFe₂, and in 29 crystals whose d ln m/d ln V was 1 or more, another meta-GGA found no magnetic order in half, and typically differed by a factor of two in the rest."}, "notes": ["The remaining notes are on the crystal's structure and ground state.", "r²SCAN can give a metal moments that are too large, or that the real one lacks, and can choose the wrong order."], "caution": "The crystal's structure or ground state is in some doubt; see the notes after the results.", "values": {"log_moment_slope_with_log_volume": 5.08, "hydrostatic_bulk_modulus_GPa": 149}, "structure": {"cell": {"a": 2.984, "c": 15.004}, "sites": [["Ti", "2g", 0, 0, 0.1975], ["Ti", "2g", 0, 0, 0.3959], ["Mo", "1a", 0, 0, 0], ["Mn", "1d", 0.5, 0.5, 0.5], ["Mn", "2h", 0.5, 0.5, 0.0961], ["Mn", "2h", 0.5, 0.5, 0.2984]], "relaxed_in": "r²SCAN", "starting_structure": "a calculated one from the Alexandria database"}, "ground_state": {"method": "r²SCAN", "program": "dft", "energy_above_hull_meV_per_atom": 58, "magnetic_order": "antiferromagnetic", "kind_of_order_is_decided_in_this_method": false}, "notes_on_the_results": {"notes": ["With 2% less and more volume (steps of 0.02 in ln V), and the shape and atoms relaxed, in the same magnetic order, the pressure changes by +3.18 and −2.78 GPa, which is a bulk modulus of 149 GPa. Each 1% of volume changes a by 0.30% and c by 0.40%.", "The integral of the spin density's size, which is 0.89 μB per atom, changes by −9.67% when squeezed and by +10.66% when stretched, so d ln m/d ln V is 5.08.", "The remaining notes are on the crystal's structure and ground state.", "The magnetic order is undecided, since the lowest states are too close to rank with confidence."]}, "run_times": {"this_property": ["r²SCAN relaxation in a fixed cell, 5 runs (20 atoms, 324 k-points, spin-polarised): from 90 s (3 steps) to 2.6 min (5 steps) on 16 vCPUs (AMD EPYC), summing to 10 min."]}}